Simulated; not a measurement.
{"film": "amorphous SiO₂", "guest": "Ti", "method": "Plane-wave PAW DFT in our DFT code, at Γ, in fixed periodic cells with one added atom of the guest. Many starts were proposed by a learned potential, and r²SCAN found every structure here, with a cutoff of 330 eV, coarse grids and a held total spin. Energies are single points at those structures, with a free spin and the program's search for lower electronic states, in r²SCAN, r²SCAN+rVV10 and PBEsol at 570 eV, and in HSE06 and DD-PBE0 at 510 eV. (The cutoffs are smooth, and the program's warnings quote their upper ends, 10% higher.) Another method may prefer another site, spin or path than r²SCAN's. DD-PBE0 is PBE0 with 1/ε∞ of exact exchange, here 0.47. A full shell with a wide gap was tested for a magnetic state only in r²SCAN. There is no spin–orbit coupling, and no thermal or zero-point term. A cell's highest filled and lowest empty Kohn–Sham levels are given where they lie at the guest, shifted for its images, which can put them outside the gap.", "cells": "The film is modelled by 6 periodic cells, with no surface, which were chosen from 12 for a low energy, a wide gap and few dangling bonds. First the learned potential PET-MAD-S 1.6 quenched them from the melt at a median rate of about 80 K/ps, with springs to keep hot anions from pairing. r²SCAN, in an earlier build of our DFT code, then aged each by keeping whichever of over 100 local disturbances lowered it, and r²SCAN+rVV10 relaxed it to zero stress. This record uses 4 of them.", "check_against_measurements": "We found no measured energy of solution or charge level to check these against. Ten ions' bonds in silica, two silicate glasses and As₂Se₃ were a mean of 3.7% from those in X-ray absorption, and mostly too long, which missed our mark of 3%. The measured ions have compensating charges nearby, which these lack, and six are in a glass of another composition.", "known_errors": "Cells scatter by a median 0.14 eV, and in 10 trials another seed's first search moved the stablest energy by a mean of 0.15 eV (each about 6% of a typical one), and at worst by 0.65 eV. In cells four times as large, 9 energies at charge +1 moved by a mean of 0.02 eV (about 1%), 16 at +2 by 0.10 eV (2%), and 10 at higher charges by 0.25 eV (5%), and at worst by 0.53 eV. About a tenth of charged sites have a potential that is centred away from the guest, and can be further off. VASP's r²SCAN, at the same structures, differed from 21 energies of solution by a mean of 0.04 eV (1.5%). A search twice as hard found a site over 0.1 eV lower for 16 of 81 charges, and ended that much higher for 3. Real films have rarer and deeper sites, and other defects, than a few small cells do, and their density may differ.", "film_alone": {"atoms_in_a_cell": {"O": 72, "Si": 36}, "density_g_per_cm3": 2.24, "r²SCAN_permittivity_at_Γ_as_a_median_of_three_cells": {"static": 3.82, "optical": 2.14}, "gap_at_Γ_eV": {"r²SCAN": 6.39, "r²SCAN+rVV10": 6.27, "PBEsol": 5.66, "HSE06": 7.5, "DD-PBE0": 10.58}}, "definitions": "An energy of solution is that of moving one atom from its own crystal (hcp Ti, relaxed in each semilocal method on a dense mesh), or from the vacuum, to the lowest site found in a cell. Any electrons go to or from the middle of that method's gap. A real contact sets another Fermi level, and each eV higher adds the charge × 1 eV, so a negative energy needn't mean that the metal dissolves. A charge is the whole cell's, and needn't be the guest's oxidation state. Its images are corrected by Kumagai and Oba's scheme. Charges from 0 to +3 were tried. A learned potential relaxed over 100 starts in a cell, in its voids and its bonds, and at each charge r²SCAN relaxed the lowest few and some others. In cell 4 r²SCAN also started from low sites found there for Sr. The guest replaces no atom, so a slow reaction with the film could end lower. A charge has values only if r²SCAN leaves no loose electron, hole or spin in the film in at least half of the cells, though the film's own bonds may take up or give a pair of electrons. A level under 0 or over the gap lies in a band. Two of the film's atoms count as bonded up to 0.33 Å over their covalent radii's sum, unless both are Si, Ge, B or P and they share two or more N, O or C neighbours. A bond is listed as broken or made only if their distance also changes by over 0.5 Å, and a metal's contacts with metals, Si or Ge aren't listed.", "stablest_charge_at_mid-gap": {"r²SCAN": "+1", "r²SCAN+rVV10": "+1", "PBEsol": "+1", "HSE06": "+1", "DD-PBE0": "+2"}, "its_mean_energy_of_solution_eV": {"from_its_crystal": {"r²SCAN": 0.51, "r²SCAN+rVV10": 0.41, "PBEsol": 0.94}, "from_the_free_atom": {"r²SCAN": -4.13, "r²SCAN+rVV10": -4.46, "PBEsol": -4.88, "HSE06": -4.19, "DD-PBE0": -4.31}}, "references'_moments_μB": {"the_free_atom": {"r²SCAN": 4.0, "r²SCAN+rVV10": 4.0, "PBEsol": 4.0, "HSE06": 2.0, "DD-PBE0": 2.0}}, "mean_charge_levels_over_the_valence_edge_eV": {"r²SCAN": {"+3/+2": 1.13, "+2/+1": 2.17, "+1/0": 4.08}, "r²SCAN+rVV10": {"+3/+2": 1.14, "+2/+1": 2.19, "+1/0": 4.07}, "PBEsol": {"+3/+2": 1.17, "+2/+1": 1.56, "+1/0": 3.85}, "HSE06": {"+3/+2": 1.84, "+2/+1": 3.14, "+1/0": 4.99}, "DD-PBE0": {"+3/+2": 3.3, "+2/+1": 5.55, "+1/0": 6.83}}, "methods_agree_on": {"the_stablest_charge": false, "the_sign_from_its_crystal": true, "the_sign_from_the_free_atom": true}, "by_charge": {"0": {"mean_from_its_crystal_eV": {"r²SCAN": 1.4, "r²SCAN+rVV10": 1.34, "PBEsol": 1.96}, "mean_from_the_free_atom_eV": {"r²SCAN": -3.24, "r²SCAN+rVV10": -3.53, "PBEsol": -3.87, "HSE06": -2.95, "DD-PBE0": -2.51}, "r²SCAN_lowest_sites": {"cell 1": {"from_its_crystal_eV": 0.98, "film's_bonds_changed": {"broken": {"Si–O": 3}, "made": {"Si–O": 1, "Si–Si": 1}}, "neighbours_Å": "O 1.88, O 1.91, O 2.36", "cell's_moment_μB": 2.0, "guest's_Hirshfeld_moment_μB": 1.8, "highest_filled_level": {"over_the_film's_valence_edge_eV": 4.26, "share_on_the_guest": 0.87}, "lowest_empty_level": {"over_the_film's_valence_edge_eV": 6.13, "share_on_the_guest": 0.74}, "atoms_within_3.6_Å_of_the_guest_xyz": "O -0.90 1.25 1.08; O 0.59 -1.73 0.55; O 0.42 0.06 -2.32; Si -0.28 -2.96 1.10; O -0.54 -2.35 -2.09; Si -1.56 2.69 1.29; Si 0.26 -1.41 -3.11; O -1.71 -2.46 1.66"}, "cell 2": {"from_its_crystal_eV": 1.22, "film's_bonds_changed": {"broken": {"Si–O": 2}}, "neighbours_Å": "O 1.86, O 1.89, O 2.14, Si 2.42", "guest's_Bader_charge_e": 1.73, "cell's_moment_μB": 2.0, "guest's_Hirshfeld_moment_μB": 1.19, "highest_filled_level": {"over_the_film's_valence_edge_eV": 4.1, "share_on_the_guest": 0.34}, "lowest_empty_level": {"over_the_film's_valence_edge_eV": 5.57, "share_on_the_guest": 0.76}, "atoms_within_3.6_Å_of_the_guest_xyz": "O 0.85 -1.41 0.86; O -0.62 1.57 0.84; O -1.91 -0.73 -0.64; Si 1.06 0.39 -2.14; Si -1.94 2.39 0.45; Si 1.96 -1.42 1.99; Si -2.67 0.40 -1.66; O -2.46 1.85 -1.02; O 2.64 0.08 2.08; Si -2.68 -2.08 -0.03; O -1.77 -2.90 1.03"}, "cell 3": {"from_its_crystal_eV": 1.76, "film's_bonds_changed": {"broken": {"Si–O": 2}}, "neighbours_Å": "O 1.87, O 1.89, O 2.19, O 2.29", "guest's_Bader_charge_e": 1.78, "cell's_moment_μB": 2.0, "guest's_Hirshfeld_moment_μB": 1.31, "highest_filled_level": {"over_the_film's_valence_edge_eV": 3.73, "share_on_the_guest": 0.83}, "lowest_empty_level": {"over_the_film's_valence_edge_eV": 5.25, "share_on_the_guest": 0.3}, "atoms_within_3.6_Å_of_the_guest_xyz": "O 1.45 -0.56 -1.04; O -1.22 -1.34 0.53; O -0.16 0.72 2.06; O -0.35 2.01 -1.03; Si 1.46 1.39 1.86; O -0.99 0.42 -2.89; Si 0.95 2.94 -0.50; Si 2.31 -1.90 -0.95; O 1.05 2.84 1.09; O 1.84 -2.71 0.39; Si -2.06 -1.95 1.75; Si -0.84 2.02 -2.62; O 2.21 2.31 -1.28; Si -0.61 -0.03 3.46"}, "cell 4": {"from_its_crystal_eV": 1.64, "film's_bonds_changed": {"broken": {"Si–O": 3}, "made": {"Si–O": 1, "Si–Si": 1}}, "neighbours_Å": "O 1.90, O 1.95, O 2.21, O 2.37, O 2.57", "cell's_moment_μB": 2.0, "guest's_Hirshfeld_moment_μB": 1.66, "highest_filled_level": {"over_the_film's_valence_edge_eV": 4.97, "share_on_the_guest": 0.76}, "atoms_within_3.6_Å_of_the_guest_xyz": "O 1.23 1.10 -0.94; O -0.84 -1.20 -1.29; O 1.51 -0.66 1.48; O -2.26 0.31 0.64; O -0.93 -1.51 1.86; Si 0.40 -0.98 2.64; Si -2.46 -1.06 1.54; Si -0.04 -1.95 -2.43; Si 0.89 2.10 -2.13; O -2.40 1.34 -1.85; O 0.07 0.40 3.37; Si -3.24 0.86 -0.59; O 1.57 -2.12 -2.15; Si 3.04 -0.04 1.68; O -0.20 1.47 -3.20"}}}, "+1": {"mean_from_its_crystal_eV": {"r²SCAN": 0.51, "r²SCAN+rVV10": 0.41, "PBEsol": 0.94}, "mean_from_the_free_atom_eV": {"r²SCAN": -4.13, "r²SCAN+rVV10": -4.46, "PBEsol": -4.88, "HSE06": -4.19, "DD-PBE0": -4.05}, "r²SCAN_lowest_sites": {"cell 1": {"from_its_crystal_eV": -0.1, "charge_correction_in_that_eV": 0.43, "film's_bonds_changed": {"broken": {"Si–O": 3}, "made": {"Si–O": 1, "Si–Si": 1}}, "neighbours_Å": "O 1.81, O 1.84, O 2.12, O 2.20", "guest's_Bader_charge_e": 1.99, "cell's_moment_μB": 1.0, "guest's_Hirshfeld_moment_μB": 0.94, "highest_filled_level": {"over_the_film's_valence_edge_eV": 1.7, "share_on_the_guest": 0.86}, "lowest_empty_level": {"over_the_film's_valence_edge_eV": 3.69, "share_on_the_guest": 0.79}, "atoms_within_3.6_Å_of_the_guest_xyz": "O -0.28 1.71 -0.51; O 0.85 -1.31 -0.97; O -1.75 -1.17 0.20; O -0.62 -0.24 2.10; Si -1.85 -1.33 1.84; Si 0.32 -2.76 -1.52; Si -2.39 -1.71 -1.29; O -2.51 -0.31 -2.07; O 1.14 1.43 2.79; Si -0.71 3.13 -1.20; O -1.22 -2.57 -1.98; Si -0.06 0.58 3.44"}, "cell 2": {"from_its_crystal_eV": 0.71, "charge_correction_in_that_eV": 0.44, "film's_bonds_changed": {"broken": {"Si–O": 2}}, "neighbours_Å": "O 1.80, O 1.82, O 2.11, Si 2.60", "guest's_Bader_charge_e": 1.88, "cell's_moment_μB": 1.0, "guest's_Hirshfeld_moment_μB": 0.88, "highest_filled_level": {"over_the_film's_valence_edge_eV": 1.82, "share_on_the_guest": 0.8}, "lowest_empty_level": {"over_the_film's_valence_edge_eV": 3.33, "share_on_the_guest": 0.37}, "atoms_within_3.6_Å_of_the_guest_xyz": "O 1.03 -1.34 0.62; O -0.57 1.56 0.75; O -1.85 -0.74 -0.71; Si 1.16 0.42 -2.30; Si -1.92 2.39 0.36; Si 2.06 -1.42 1.87; Si -2.64 0.37 -1.74; O -2.37 1.82 -1.11; Si -2.62 -2.10 -0.09; O 2.73 0.07 1.99; O -1.68 -2.87 0.98"}, "cell 3": {"from_its_crystal_eV": 0.92, "charge_correction_in_that_eV": 0.44, "film's_bonds_changed": {"broken": {"Si–O": 2}}, "neighbours_Å": "O 1.80, O 1.81, O 2.17, O 2.17", "guest's_Bader_charge_e": 1.98, "cell's_moment_μB": 1.0, "guest's_Hirshfeld_moment_μB": 0.92, "highest_filled_level": {"over_the_film's_valence_edge_eV": 1.79, "share_on_the_guest": 0.82}, "lowest_empty_level": {"over_the_film's_valence_edge_eV": 3.74, "share_on_the_guest": 0.79}, "atoms_within_3.6_Å_of_the_guest_xyz": "O 1.73 -0.46 -0.23; O -1.00 -1.03 1.09; O -0.76 0.57 -1.95; O -0.05 2.15 -0.28; Si -0.60 2.24 -1.85; Si 2.59 -1.84 -0.11; Si 1.33 2.98 0.23; O -2.95 -0.68 -1.25; O 0.75 0.84 3.10; Si -2.10 -0.26 -2.56; Si -1.70 -1.70 2.40; O 2.50 2.29 -0.60; O 2.07 -2.58 1.23"}, "cell 4": {"from_its_crystal_eV": 0.52, "charge_correction_in_that_eV": 0.45, "film's_bonds_changed": {"broken": {"Si–O": 3}, "made": {"Si–O": 1, "Si–Si": 1}}, "neighbours_Å": "O 1.79, O 1.82, O 2.23, O 2.30, O 2.50, O 2.71", "cell's_moment_μB": 1.0, "guest's_Hirshfeld_moment_μB": 0.89, "highest_filled_level": {"over_the_film's_valence_edge_eV": 2.29, "share_on_the_guest": 0.81}, "lowest_empty_level": {"over_the_film's_valence_edge_eV": 3.66, "share_on_the_guest": 0.79}, "atoms_within_3.6_Å_of_the_guest_xyz": "O 1.14 1.16 -0.75; O -0.06 -1.60 -0.85; O -2.04 0.23 0.88; O 1.61 -0.66 1.50; O -1.79 0.86 -1.53; O -0.72 -1.53 2.12; Si 0.67 -1.04 2.79; Si -2.97 0.74 -0.41; Si -2.25 -1.17 1.79; Si 1.08 2.11 -2.06; Si 0.45 -2.20 -2.26; O 0.03 1.49 -3.18"}}}, "+2": {"mean_from_its_crystal_eV": {"r²SCAN": 1.54, "r²SCAN+rVV10": 1.36, "PBEsol": 2.21}, "mean_from_the_free_atom_eV": {"r²SCAN": -3.1, "r²SCAN+rVV10": -3.52, "PBEsol": -3.61, "HSE06": -3.57, "DD-PBE0": -4.31}, "r²SCAN_lowest_sites": {"cell 1": {"from_its_crystal_eV": 1.64, "charge_correction_in_that_eV": 1.7, "film's_bonds_changed": "none", "neighbours_Å": "O 2.12, O 2.17, O 2.22, O 2.26, O 2.26, O 2.40", "guest's_Bader_charge_e": 1.59, "cell's_moment_μB": 2.0, "guest's_Hirshfeld_moment_μB": 1.7, "highest_filled_level": {"over_the_film's_valence_edge_eV": 1.45, "share_on_the_guest": 0.83}, "lowest_empty_level": {"over_the_film's_valence_edge_eV": 3.39, "share_on_the_guest": 0.79}, "atoms_within_3.6_Å_of_the_guest_xyz": "O -1.77 -1.00 0.61; O -1.46 1.56 -0.35; O 2.03 0.10 -0.90; O 1.11 1.87 0.60; O -0.75 0.10 -2.13; O 0.19 -1.02 2.16; Si -0.86 -2.09 1.47; Si 2.14 1.75 -0.69; O 0.03 -2.85 0.36; Si -1.67 1.44 -1.97; Si 2.35 -1.31 -1.74; Si 0.54 2.58 2.00; Si -0.47 -1.27 -3.02; O 1.09 -1.57 -2.72; Si -2.22 2.36 0.89; Si -3.26 -0.32 0.99; O 0.65 1.40 3.09; O 1.51 2.40 -2.01; O 2.41 -2.46 -0.61; Si 0.86 -0.17 3.42; O -1.02 2.96 1.77"}, "cell 2": {"from_its_crystal_eV": 1.44, "charge_correction_in_that_eV": 1.68, "film's_bonds_changed": "none", "neighbours_Å": "O 2.10, O 2.11, O 2.12, O 2.29, O 2.30, O 2.41", "guest's_Bader_charge_e": 1.61, "cell's_moment_μB": 2.0, "guest's_Hirshfeld_moment_μB": 1.72, "highest_filled_level": {"over_the_film's_valence_edge_eV": 1.64, "share_on_the_guest": 0.83}, "lowest_empty_level": {"over_the_film's_valence_edge_eV": 3.15, "share_on_the_guest": 0.82}, "atoms_within_3.6_Å_of_the_guest_xyz": "O 1.83 -0.81 0.64; O -0.49 -1.03 -1.78; O -1.59 1.36 -0.36; O -0.27 -1.61 1.60; O -0.53 1.25 1.85; O 1.21 0.84 -1.91; Si 1.27 -1.37 2.10; Si 0.03 0.17 -2.83; Si -1.96 1.78 1.20; Si 3.04 -1.47 -0.29; O -1.30 1.08 -2.94; O 1.30 -0.18 3.14; O -2.80 -1.60 1.10; Si -2.15 1.91 -1.84; Si 0.44 1.20 3.21; Si -1.74 -2.02 2.26; Si -1.10 -2.52 -2.20"}, "cell 3": {"from_its_crystal_eV": 1.63, "charge_correction_in_that_eV": 1.66, "film's_bonds_changed": "none", "neighbours_Å": "O 2.13, O 2.14, O 2.14, O 2.25, O 2.28", "guest's_Bader_charge_e": 1.6, "cell's_moment_μB": 2.0, "guest's_Hirshfeld_moment_μB": 1.77, "highest_filled_level": {"over_the_film's_valence_edge_eV": 1.16, "share_on_the_guest": 0.85}, "lowest_empty_level": {"over_the_film's_valence_edge_eV": 2.63, "share_on_the_guest": 0.84}, "atoms_within_3.6_Å_of_the_guest_xyz": "O -1.16 0.98 -1.49; O 0.08 -1.85 -1.08; O 0.04 1.34 1.67; O -2.03 -0.95 -0.24; O 0.64 -1.03 1.93; Si -1.30 -2.45 -0.33; Si -2.43 -0.11 -1.64; Si 0.31 0.24 2.93; O 0.88 3.10 -0.19; Si 0.29 2.97 1.33; O -0.72 -3.04 1.05; Si 0.67 -2.72 1.89; Si -0.60 1.83 -2.82; O 0.75 1.06 -3.21; Si 0.85 -2.55 -2.36"}, "cell 4": {"from_its_crystal_eV": 1.46, "charge_correction_in_that_eV": 1.66, "film's_bonds_changed": "none", "neighbours_Å": "O 2.09, O 2.12, O 2.13, O 2.17, O 2.30", "guest's_Bader_charge_e": 1.59, "cell's_moment_μB": 2.0, "guest's_Hirshfeld_moment_μB": 1.75, "highest_filled_level": {"over_the_film's_valence_edge_eV": 1.42, "share_on_the_guest": 0.85}, "lowest_empty_level": {"over_the_film's_valence_edge_eV": 3.09, "share_on_the_guest": 0.82}, "atoms_within_3.6_Å_of_the_guest_xyz": "O 1.07 -0.89 1.56; O 0.17 1.89 0.96; O -0.55 -0.99 -1.80; O -1.80 1.18 -0.29; O -0.61 -2.19 0.34; Si -1.40 2.42 0.76; Si -1.19 -2.39 -1.18; Si 0.35 -2.41 1.64; O 0.32 1.13 -2.83; Si -0.85 0.02 -3.08; Si 1.60 2.39 1.65; Si 1.56 -0.25 3.04; O 2.12 1.18 2.61; Si -2.97 1.33 -1.49"}}}, "+3": {"mean_from_its_crystal_eV": {"r²SCAN": 3.6, "r²SCAN+rVV10": 3.36, "PBEsol": 3.87}, "mean_from_the_free_atom_eV": {"r²SCAN": -1.04, "r²SCAN+rVV10": -1.52, "PBEsol": -1.95, "HSE06": -1.66, "DD-PBE0": -2.32}, "r²SCAN_lowest_sites": {"cell 1": {"from_its_crystal_eV": 3.4, "charge_correction_in_that_eV": 3.47, "film's_bonds_changed": {"broken": {"Si–O": 1}, "made": {"Si–O": 1}}, "neighbours_Å": "O 1.78, O 2.05, O 2.13, O 2.22, O 2.79, O 2.85", "guest's_Bader_charge_e": 2.05, "cell's_moment_μB": 1.0, "guest's_Hirshfeld_moment_μB": 0.94, "highest_filled_level": {"over_the_film's_valence_edge_eV": -1.01, "share_on_the_guest": 0.86}, "lowest_empty_level": {"over_the_film's_valence_edge_eV": 0.56, "share_on_the_guest": 0.81}, "atoms_within_3.6_Å_of_the_guest_xyz": "O -0.54 -1.54 -0.72; O 2.03 -0.25 -0.02; O 0.66 -0.51 1.96; O -0.12 1.32 -1.78; O -1.79 -0.46 2.10; O 0.21 2.84 0.13; Si 2.25 -0.82 1.55; Si -0.53 2.88 -1.32; O 1.98 -0.01 -2.54; Si -0.56 -0.56 3.16; Si 0.68 0.70 -3.18; Si 3.05 0.17 -1.34; Si -0.77 -3.05 -1.29; O -2.66 -0.68 -2.23; O -3.40 -1.12 0.23"}, "cell 2": {"from_its_crystal_eV": 3.01, "charge_correction_in_that_eV": 3.4, "film's_bonds_changed": {"broken": {"Si–O": 2}, "made": {"Si–O": 2}}, "neighbours_Å": "O 1.75, O 2.06, O 2.09, O 2.17, O 2.25", "guest's_Bader_charge_e": 2.0, "cell's_moment_μB": 1.0, "guest's_Hirshfeld_moment_μB": 0.91, "highest_filled_level": {"over_the_film's_valence_edge_eV": -0.52, "share_on_the_guest": 0.84}, "lowest_empty_level": {"over_the_film's_valence_edge_eV": 1.42, "share_on_the_guest": 0.78}, "atoms_within_3.6_Å_of_the_guest_xyz": "O 0.02 0.63 -1.63; O 0.68 -1.94 -0.01; O -0.76 1.63 1.06; O 2.17 -0.02 0.04; O -1.52 -1.31 1.01; Si -0.77 -2.71 0.39; Si 2.33 -1.67 0.10; O 1.70 2.32 0.90; Si 0.26 2.97 0.85; Si 2.90 1.47 0.20; Si 0.57 0.67 -3.20; Si -2.26 2.00 1.65; O 1.71 -0.06 2.99; O -1.42 -3.12 -1.00; Si -3.08 -0.93 1.60"}, "cell 3": {"from_its_crystal_eV": 4.09, "charge_correction_in_that_eV": 3.65, "film's_bonds_changed": "none", "neighbours_Å": "O 1.97, O 2.04, O 2.16, O 2.17, O 2.19, O 2.29", "guest's_Bader_charge_e": 2.05, "cell's_moment_μB": 1.0, "guest's_Hirshfeld_moment_μB": 0.92, "highest_filled_level": {"over_the_film's_valence_edge_eV": -1.36, "share_on_the_guest": 0.82}, "lowest_empty_level": {"over_the_film's_valence_edge_eV": -0.2, "share_on_the_guest": 0.82}, "atoms_within_3.6_Å_of_the_guest_xyz": "O -0.43 1.26 1.45; O -0.95 -1.62 -0.77; O 2.08 0.52 0.33; O -0.16 1.29 -1.73; O 1.34 -1.26 -1.19; O -2.27 0.02 0.36; Si 0.10 -1.94 -2.05; Si 2.74 -0.86 -0.35; Si -2.14 1.03 1.67; O 0.83 -1.83 2.20; Si -2.60 -1.43 -0.46; O -0.32 -0.92 -3.20; Si 0.35 2.94 -1.59; Si 2.58 2.15 0.21; Si 0.56 2.37 2.37; Si -0.20 0.69 -3.33; O 1.86 2.69 -1.12; O -0.51 3.54 -0.37"}, "cell 4": {"from_its_crystal_eV": 3.92, "charge_correction_in_that_eV": 3.62, "film's_bonds_changed": {"broken": {"Si–O": 1}, "made": {"Si–O": 1}}, "neighbours_Å": "O 1.75, O 2.11, O 2.12, O 2.17, O 2.23", "guest's_Bader_charge_e": 2.03, "cell's_moment_μB": 1.0, "guest's_Hirshfeld_moment_μB": 0.93, "highest_filled_level": {"over_the_film's_valence_edge_eV": -0.69, "share_on_the_guest": 0.86}, "lowest_empty_level": {"over_the_film's_valence_edge_eV": 1.16, "share_on_the_guest": 0.76}, "atoms_within_3.6_Å_of_the_guest_xyz": "O 0.85 0.85 -1.27; O 0.00 1.52 1.46; O -1.95 0.81 0.17; O -0.80 -1.50 -1.35; O 0.63 -1.27 1.71; Si -1.57 2.03 1.31; Si 1.46 2.00 2.14; Si -1.21 -3.03 -0.76; O -1.01 -3.13 0.80; Si 1.69 1.75 -2.37; Si -2.18 -1.37 -2.32; Si 0.08 -2.86 1.98; Si -3.22 1.02 -0.92; O 2.45 2.36 0.95; Si 1.27 -0.70 3.23; O 2.02 0.66 2.86; O -2.83 0.06 -2.17"}}}}, "doubts": ["Some of these results are doubtful; see the notes after them."], "notes_on_the_results": {"doubts": ["At charge 0, the cells' sites rank quite differently in DD-PBE0 than in r²SCAN, so the mean there is probably too high, and its levels unsure."]}, "run_times": ["the guest's starting places, by geometry alone, 4 runs: 10 to 11 s each on 4 vCPUs (AMD EPYC).", "relaxations with a learned potential, and not DFT, 32 runs (109 atoms): 5 to 29 s each on one shared H100.", "relaxations at each charge, in r²SCAN at the searches' cutoff, in our DFT code, 4 runs (109 atoms): 121 to 158 s each on one H200.", "relaxations at each charge, in r²SCAN at the searches' cutoff, in our DFT code, 9 runs (109 atoms): 287 to 1,038 s each on 4 vCPUs (AMD EPYC, AMD EPYC 9755).", "single points in r²SCAN, then r²SCAN+rVV10, then PBEsol, with the search for lower states, in our DFT code, 20 runs (108 to 109 atoms): 39 to 465 s each on 8 vCPUs (AMD EPYC, AMD EPYC 9755, Intel Xeon).", "single points in HSE06, then DD-PBE0, with the search for lower states, in our DFT code, 18 runs (108 to 109 atoms): 13 to 60 s each on one H200.", "relaxations of the film with the guest taken out, in r²SCAN at the searches' cutoff, in our DFT code, 4 runs (108 atoms): 229 to 363 s each on 4 vCPUs (AMD EPYC, AMD EPYC 9755).", "single points in r²SCAN, with the search for lower states, in our DFT code, 2 runs (108 atoms): 83 to 1,041 s each on 8 vCPUs (AMD EPYC 9755).", "single points in HSE06, then DD-PBE0, with the search for lower states, in our DFT code, 2 runs (109 atoms): 30 to 34 s each on one H100.", "the free atom in r²SCAN, in our DFT code (1 atoms): 245 s on 8 vCPUs (AMD EPYC).", "the free atom in r²SCAN+rVV10, in our DFT code (1 atoms): 95 s on 8 vCPUs (AMD EPYC).", "the free atom in PBEsol, in our DFT code (1 atoms): 60 s on 8 vCPUs (AMD EPYC).", "the free atom in HSE06, in our DFT code (1 atoms): 80 s on 8 vCPUs (AMD EPYC).", "the free atom in DD-PBE0, in our DFT code (1 atoms): 124 s on 8 vCPUs (AMD EPYC).", "the guest's own crystal, relaxed in r²SCAN, in our DFT code (2 atoms): 14 s on 8 vCPUs (AMD EPYC).", "the guest's own crystal, relaxed in r²SCAN+rVV10, in our DFT code (2 atoms): 18 s on 8 vCPUs (AMD EPYC).", "the guest's own crystal, relaxed in PBEsol, in our DFT code (2 atoms): 10 s on 8 vCPUs (AMD EPYC)."]}